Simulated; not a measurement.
{"material": "amorphous SiO₂/largely crystalline HfO₂ with an oxide layer of 50% Li and 50% U", "family": "dipole layers between amorphous silica and largely crystalline hafnia", "design": {"dopant": "Li", "codopant": "U", "share": 50}, "added_cations_1e14_per_cm2": {"Li": 3.63, "U": 3.63}, "method": "Learned potentials made this structure. NEP89 quenched the two films, and PET-MAD relaxed them, and then, with every mass set to 25 u, melted the middle of the stack at 5000 K, held it at 3200 K for 4.5 ps, cooled it to 1400 K in 9 ps and then to 100 K, and relaxed it. r²SCAN at 500 eV (PAW, Γ point, dipole correction) then relaxed it for up to 12 steps, towards 0.12 eV/Å. Atoms tagged 0 stayed where the potentials put them, and those tagged 2 moved as one body. The undoped stacks' and crystalline oxides' values were calculated beforehand in the DFT code, with the same PAW files. A threshold shift is the vacuum step of a blank, which is the same stack with a layer of HfO₂, less this stack's.", "check_against_measurements": "This method missed its check: for six elements, differences between mean shifts were 0.32 V off, where 0.25 was allowed and predicting no change gives 0.44. That supports a large change's direction, and not its size. The other quantities are unchecked. No measured shift was compared for Li. No measured shift was compared for U.", "limits": "There is no silicon channel, gate metal or fixed charge, and the layer was put at the interface by hand. The potentials have no explicit long-range electrostatics. PET-MAD's energies favour large dipoles more than r²SCAN's do, so it probably exaggerates differences between layers. The slab's free faces can set its gap. The melt's height is fixed by an assumed volume for each oxide, which the added thickness mostly repeats.", "note": "This is one small glass. Its step scatters from glass to glass by 0.6 to 1.2 V, depending on the layer, so only the mean of many is a prediction. A state's shares are as the DFT code divides it among the atoms, and another division would give other shares.", "zero_of_the_shifts": "The blank only adds HfO₂ to HfO₂, which should shift nothing, yet its vacuum step lies 0.26 ± 0.05 V from that of the stack with no layer, for an unknown cause. So the zero of these shifts is unsure by about that much, and those from the blank were mostly more negative than the measured ones.", "threshold_shift_of_all_cells_V": {"mean": -0.603, "standard_error": 0.077, "cells": 122, "mean_from_the_stack_with_no_layer": -0.338}, "r2SCAN": {"vacuum_step_hafnia_less_silica_eV": 0.172, "slab_gap_eV": 1.459, "highest_filled_state_shares": {"Si": 0.0, "O": 0.92, "Hf": 0.05, "Li": 0.0, "U": 0.03}, "lowest_empty_state_shares": {"Si": 0.0, "O": 0.1, "Hf": 0.0, "Li": 0.0, "U": 0.9}, "threshold_shift_V": -1.773, "largest_force_left_eV_per_angstrom": 0.083, "dopants": {"Li": {"effective_coordination_number": 3.18, "oxygen_bond_angstrom": 1.933, "share_of_its_oxygens_on_Si": 0.69, "share_of_its_oxygens_on_Hf": 0.15}, "U": {"effective_coordination_number": 4.65, "oxygen_bond_angstrom": 2.025, "share_of_its_oxygens_on_Si": 0.16, "share_of_its_oxygens_on_Hf": 0.58}}, "Si_O_Si_bridges": 42, "oxygens_on_one_Si": 12, "O_O_bonds": 0}, "structure_from_the_learned_potentials": {"cell_angstrom": [10.5, 10.5, 29.0], "elements": "Si Si Si Si O Si O O O O O O O O Si O Si O O O O Si Si O Si O Si Si O Si O Si O O Si O O Si Si O Si O O O Si O Si O O O O O O O O Si O O O Si O O O O O O Si O O O Si O O O O Hf Hf Hf O O Hf O Hf O Hf O O Hf O O Hf Hf O O Hf Hf O O Hf Hf O O O O Hf O O Hf O Hf O O Hf O O O O O O O Hf O O O O Hf Hf O O O O O Hf Hf O O O O O O O O Hf Hf O O Li U O O U O O O O Li U Li O U O O O O Li O", "tags": "1011010101001010100110011001000000101001000111001101111100101101010111101222222221111221111221211111112211122121212122121112112122111222121222221111111111111111111111", "positions_angstrom": [[3.807, 10.496, 11.852], [0.029, 0.477, 6.297], [5.088, 2.736, 12.134], [1.481, 1.142, 10.038], [0.359, 4.674, 5.657], [8.214, 2.789, 11.574], [9.82, 3.483, 7.679], [8.469, 9.641, 9.831], [0.684, 6.24, 7.867], [8.437, 1.185, 11.723], [0.181, 1.954, 5.645], [3.672, 9.9, 7.949], [9.982, 7.592, 10.193], [10.15, 7.222, 5.668], [4.271, 4.037, 9.513], [7.643, 7.976, 5.746], [10.216, 6.269, 9.276], [6.54, 6.491, 7.544], [8.519, 3.264, 5.377], [4.541, 9.874, 10.512], [10.233, 6.043, 13.303], [5.299, 6.483, 8.556], [2.772, 0.63, 7.347], [4.735, 1.189, 12.502], [8.46, 0.109, 12.964], [7.267, 3.893, 7.599], [9.726, 9.904, 8.817], [1.526, 4.145, 10.687], [4.418, 3.445, 8.048], [9.18, 8.419, 6.173], [9.658, 9.838, 5.497], [4.358, 3.107, 6.478], [4.987, 6.878, 5.466], [2.139, 1.494, 8.575], [2.521, 1.107, 16.582], [1.559, 10.446, 6.505], [6.605, 7.155, 15.739], [0.732, 6.16, 6.237], [6.57, 6.749, 5.956], [5.208, 8.004, 9.092], [3.713, 6.039, 6.128], [9.44, 8.628, 7.792], [3.912, 6.239, 7.732], [4.511, 2.93, 10.622], [3.843, 8.959, 9.298], [9.422, 0.6, 14.135], [8.556, 4.02, 8.554], [9.779, 0.637, 7.741], [2.604, 8.085, 9.634], [1.313, 0.615, 15.683], [2.232, 6.563, 5.735], [0.974, 2.627, 10.51], [5.293, 5.317, 9.679], [8.536, 6.436, 17.511], [8.346, 3.235, 9.971], [8.734, 8.416, 10.928], [7.074, 5.351, 5.306], [8.817, 5.601, 8.877], [2.831, 10.473, 17.779], [9.993, 3.36, 6.068], [0.433, 5.229, 10.26], [2.453, 0.654, 11.232], [3.708, 4.437, 5.78], [0.441, 10.4, 9.802], [3.584, 1.677, 6.389], [2.736, 4.547, 9.643], [7.146, 3.866, 5.974], [3.478, 6.161, 13.786], [9.145, 9.19, 12.333], [7.414, 7.581, 11.143], [3.002, 4.629, 13.497], [5.812, 2.971, 5.744], [3.857, 1.417, 15.749], [0.752, 6.632, 23.641], [7.755, 6.632, 23.634], [4.255, 0.013, 22.164], [6.004, 2.678, 23.264], [7.754, 0.015, 22.165], [6.004, 4.148, 21.872], [9.506, 6.677, 21.679], [9.503, 2.677, 23.271], [4.296, 3.687, 13.16], [0.842, 7.779, 16.412], [8.412, 4.864, 15.322], [9.556, 6.325, 19.373], [6.006, 6.676, 21.678], [9.505, 4.149, 21.88], [4.607, 4.075, 18.28], [4.946, 9.36, 15.531], [9.392, 1.302, 17.888], [9.864, 0.686, 16.074], [7.755, 5.263, 22.161], [7.75, 3.825, 23.692], [0.792, 5.557, 20.198], [0.755, 5.265, 22.167], [0.921, 4.111, 17.254], [4.247, 0.034, 20.0], [6.28, 8.295, 18.258], [3.36, 8.038, 14.448], [4.379, 9.069, 17.743], [10.324, 3.046, 15.665], [6.365, 5.314, 13.766], [2.501, 1.429, 21.682], [2.503, 9.401, 21.88], [9.51, 10.311, 19.166], [0.816, 0.188, 20.001], [10.011, 4.536, 18.391], [0.752, 0.015, 22.167], [6.006, 1.426, 21.681], [5.967, 6.718, 19.519], [2.5, 6.68, 21.683], [0.998, 7.297, 18.405], [4.254, 5.264, 22.163], [3.044, 7.991, 16.511], [4.256, 6.63, 23.637], [9.207, 3.586, 12.559], [9.503, 9.4, 21.875], [4.255, 3.823, 23.69], [6.265, 2.923, 18.429], [6.005, 9.398, 21.875], [5.948, 1.293, 19.417], [7.673, 0.277, 19.966], [0.618, 5.739, 16.059], [0.754, 1.383, 23.642], [4.023, 2.54, 19.519], [2.458, 6.42, 19.478], [2.504, 2.677, 23.267], [4.684, 4.274, 16.183], [7.753, 9.074, 23.692], [0.751, 9.075, 23.692], [4.372, 5.374, 19.994], [2.003, 2.266, 17.669], [2.62, 1.143, 19.535], [2.503, 7.928, 23.268], [4.255, 9.072, 23.691], [0.754, 3.826, 23.694], [7.713, 5.768, 20.056], [7.754, 1.383, 23.641], [2.62, 4.915, 18.113], [4.253, 1.381, 23.636], [2.504, 4.15, 21.878], [9.504, 1.428, 21.685], [6.005, 7.926, 23.264], [9.503, 7.927, 23.265], [1.454, 8.192, 14.497], [5.936, 5.563, 17.921], [2.395, 6.446, 8.951], [5.862, 0.592, 15.367], [7.813, 10.094, 16.197], [1.98, 4.048, 14.588], [6.454, 4.982, 15.625], [10.25, 9.467, 17.196], [2.041, 4.501, 12.152], [6.613, 2.274, 15.297], [6.658, 3.068, 12.039], [6.999, 6.18, 12.247], [10.267, 4.504, 14.292], [10.236, 8.021, 13.647], [9.482, 7.848, 15.431], [8.036, 8.158, 16.839], [6.964, 10.39, 13.569], [5.548, 0.32, 17.652], [3.98, 7.798, 19.236], [3.635, 9.376, 12.974], [6.264, 8.883, 10.428], [8.966, 8.346, 19.099]]}, "structure_after_r2SCAN": {"cell_angstrom": [10.5, 10.5, 29.0], "elements": "Si Si Si Si O Si O O O O O O O O Si O Si O O O O Si Si O Si O Si Si O Si O Si O O Si O O Si Si O Si O O O Si O Si O O O O O O O O Si O O O Si O O O O O O Si O O O Si O O O O Hf Hf Hf O O Hf O Hf O Hf O O Hf O O Hf Hf O O Hf Hf O O Hf Hf O O O O Hf O O Hf O Hf O O Hf O O O O O O O Hf O O O O Hf Hf O O O O O Hf Hf O O O O O O O O Hf Hf O O Li U O O U O O O O Li U Li O U O O O O Li O", "tags": "1011010101001010100110011001000000101001000111001101111100101101010111101222222221111221111221211111112211122121212122121112112122111222121222221111111111111111111111", "positions_angstrom": [[3.918, 10.494, 11.775], [0.029, 0.477, 6.297], [5.207, 2.695, 12.062], [1.506, 1.11, 10.043], [0.359, 4.674, 5.657], [8.287, 2.772, 11.501], [9.82, 3.483, 7.679], [8.457, 9.603, 9.801], [0.684, 6.24, 7.867], [8.572, 1.18, 11.556], [0.181, 1.954, 5.645], [3.672, 9.9, 7.949], [10.027, 7.563, 10.147], [10.15, 7.222, 5.668], [4.364, 3.995, 9.532], [7.643, 7.976, 5.746], [10.239, 6.224, 9.264], [6.54, 6.491, 7.544], [8.519, 3.264, 5.377], [4.652, 9.947, 10.411], [10.328, 6.226, 12.957], [5.299, 6.483, 8.556], [2.772, 0.63, 7.347], [4.83, 1.168, 12.471], [8.599, 0.098, 12.784], [7.267, 3.893, 7.599], [9.726, 9.904, 8.817], [1.544, 4.095, 10.768], [4.418, 3.445, 8.048], [9.18, 8.419, 6.173], [9.658, 9.838, 5.497], [4.358, 3.107, 6.478], [4.987, 6.878, 5.466], [2.139, 1.494, 8.575], [2.722, 1.27, 16.207], [1.559, 10.446, 6.505], [6.693, 7.199, 15.359], [0.732, 6.16, 6.237], [6.57, 6.749, 5.956], [5.242, 8.008, 9.073], [3.713, 6.039, 6.128], [9.44, 8.628, 7.792], [3.912, 6.239, 7.732], [4.77, 2.809, 10.5], [3.894, 8.973, 9.289], [9.579, 0.632, 13.903], [8.556, 4.02, 8.554], [9.779, 0.637, 7.741], [2.671, 8.102, 9.687], [1.489, 0.899, 15.291], [2.232, 6.563, 5.735], [1.003, 2.584, 10.546], [5.328, 5.316, 9.67], [8.503, 6.431, 17.094], [8.318, 3.205, 9.914], [8.781, 8.367, 10.88], [7.074, 5.351, 5.306], [8.817, 5.601, 8.877], [2.976, 10.596, 17.364], [9.993, 3.36, 6.068], [0.509, 5.185, 10.213], [2.527, 0.614, 11.193], [3.708, 4.437, 5.78], [0.453, 10.378, 9.798], [3.584, 1.677, 6.389], [2.851, 4.484, 9.853], [7.146, 3.866, 5.974], [3.539, 6.151, 13.65], [9.289, 9.179, 12.21], [7.449, 7.573, 11.139], [3.105, 4.597, 13.521], [5.812, 2.971, 5.744], [4.085, 1.529, 15.408], [0.92, 6.618, 23.248], [7.924, 6.617, 23.241], [4.423, -0.002, 21.77], [6.172, 2.663, 22.871], [7.923, 0.0, 21.772], [6.173, 4.134, 21.478], [9.675, 6.662, 21.285], [9.672, 2.663, 22.878], [4.294, 3.672, 12.932], [1.007, 7.959, 16.163], [8.569, 5.114, 14.745], [9.727, 6.299, 18.945], [6.174, 6.661, 21.285], [9.674, 4.134, 21.487], [4.718, 4.083, 17.962], [5.106, 9.403, 15.355], [9.62, 1.485, 17.636], [10.065, 0.925, 15.788], [7.923, 5.248, 21.768], [7.919, 3.811, 23.298], [0.963, 5.529, 19.793], [0.923, 5.25, 21.774], [1.218, 4.245, 16.778], [4.392, 0.025, 19.549], [6.405, 8.354, 17.926], [3.565, 8.03, 14.323], [4.518, 9.197, 17.579], [10.379, 3.196, 15.302], [6.232, 5.237, 13.692], [2.67, 1.414, 21.288], [2.672, 9.386, 21.487], [9.702, 10.42, 18.786], [1.016, 0.197, 19.615], [10.224, 4.658, 17.87], [0.921, 0.001, 21.774], [6.175, 1.411, 21.288], [6.115, 6.764, 19.192], [2.669, 6.665, 21.29], [1.112, 7.382, 18.12], [4.423, 5.249, 21.769], [3.206, 8.035, 16.357], [4.424, 6.615, 23.244], [9.335, 3.635, 12.351], [9.672, 9.385, 21.482], [4.424, 3.808, 23.296], [6.456, 3.038, 18.115], [6.174, 9.383, 21.481], [6.146, 1.398, 19.089], [7.834, 0.297, 19.575], [0.764, 5.929, 15.656], [0.922, 1.368, 23.249], [4.228, 2.562, 19.224], [2.606, 6.489, 19.134], [2.673, 2.662, 22.874], [4.918, 4.211, 15.884], [7.921, 9.059, 23.298], [0.92, 9.06, 23.299], [4.529, 5.39, 19.63], [2.265, 2.42, 17.335], [2.772, 1.204, 19.159], [2.672, 7.913, 22.875], [4.423, 9.058, 23.298], [0.923, 3.811, 23.301], [7.874, 5.786, 19.649], [7.923, 1.368, 23.248], [2.824, 5.069, 17.706], [4.422, 1.366, 23.243], [2.673, 4.135, 21.485], [9.672, 1.414, 21.291], [6.173, 7.911, 22.871], [9.672, 7.912, 22.871], [1.683, 8.355, 14.288], [6.0, 5.641, 17.564], [2.422, 6.435, 9.08], [6.049, 0.62, 15.145], [7.992, 10.228, 16.009], [2.253, 4.047, 14.753], [6.661, 5.085, 15.509], [10.525, 9.698, 16.87], [1.9, 4.418, 12.31], [6.901, 2.245, 15.06], [6.778, 3.002, 12.089], [7.089, 6.361, 12.472], [10.39, 4.684, 13.956], [10.487, 8.145, 13.421], [9.632, 8.002, 15.192], [8.143, 8.244, 16.538], [7.107, 10.338, 13.352], [5.732, 0.43, 17.345], [4.162, 7.843, 19.006], [3.846, 9.304, 12.818], [6.362, 8.928, 10.35], [9.113, 8.38, 18.573]]}, "run_times": ["melt and quench of 2 cells with the learned potential PET-MAD, 64 runs (166 atoms): 2,204 to 5,526 s each on 4 vCPUs (AMD EPYC, Intel Xeon).", "r²SCAN relaxation, 127 runs (166 atoms): 460 to 5,782 s each on 16 vCPUs (AMD EPYC, Intel Xeon).", "HSE06 single point, 4 runs (166 atoms): 668 to 1,312 s each on 16 vCPUs (AMD EPYC, Intel Xeon)."]}